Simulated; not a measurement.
{"material": "amorphous SiO₂/largely crystalline HfO₂ with an oxide layer of 50% Ce and 50% Po", "family": "dipole layers between amorphous silica and largely crystalline hafnia", "design": {"dopant": "Ce", "codopant": "Po", "share": 50}, "added_cations_1e14_per_cm2": {"Ce": 3.63, "Po": 3.63}, "method": "Learned potentials made this structure. NEP89 quenched the two films, and PET-MAD relaxed them, and then, with every mass set to 25 u, melted the middle of the stack at 5000 K, held it at 3200 K for 4.5 ps, cooled it to 1400 K in 9 ps and then to 100 K, and relaxed it. r²SCAN at 500 eV (PAW, Γ point, dipole correction) then relaxed it for up to 12 steps, towards 0.12 eV/Å. Atoms tagged 0 stayed where the potentials put them, and those tagged 2 moved as one body. The undoped stacks' and crystalline oxides' values were calculated beforehand in the DFT code, with the same PAW files. A threshold shift is the vacuum step of a blank, which is the same stack with a layer of HfO₂, less this stack's.", "check_against_measurements": "This method missed its check: for six elements, differences between mean shifts were 0.32 V off, where 0.25 was allowed and predicting no change gives 0.44. That supports a large change's direction, and not its size. The other quantities are unchecked. No measured shift was compared for Ce. No measured shift was compared for Po.", "limits": "There is no silicon channel, gate metal or fixed charge, and the layer was put at the interface by hand. The potentials have no explicit long-range electrostatics. PET-MAD's energies favour large dipoles more than r²SCAN's do, so it probably exaggerates differences between layers. The slab's free faces can set its gap. The melt's height is fixed by an assumed volume for each oxide, which the added thickness mostly repeats.", "note": "This is one small glass. Its step scatters from glass to glass by 0.6 to 1.2 V, depending on the layer, so only the mean of many is a prediction. A state's shares are as the DFT code divides it among the atoms, and another division would give other shares.", "zero_of_the_shifts": "The blank only adds HfO₂ to HfO₂, which should shift nothing, yet its vacuum step lies 0.26 ± 0.05 V from that of the stack with no layer, for an unknown cause. So the zero of these shifts is unsure by about that much, and those from the blank were mostly more negative than the measured ones.", "threshold_shift_of_all_cells_V": {"mean": -0.741, "standard_error": 0.06, "cells": 122, "mean_from_the_stack_with_no_layer": -0.474}, "r2SCAN": {"vacuum_step_hafnia_less_silica_eV": -1.021, "slab_gap_eV": 1.592, "highest_filled_state_shares": {"Si": 0.0, "O": 0.94, "Hf": 0.04, "Po": 0.0, "Ce": 0.01}, "lowest_empty_state_shares": {"Si": 0.0, "O": 0.04, "Hf": 0.0, "Po": 0.0, "Ce": 0.96}, "threshold_shift_V": -0.845, "largest_force_left_eV_per_angstrom": 0.065, "dopants": {"Ce": {"effective_coordination_number": 5.39, "oxygen_bond_angstrom": 2.24, "share_of_its_oxygens_on_Si": 0.32, "share_of_its_oxygens_on_Hf": 0.64}, "Po": {"effective_coordination_number": 3.68, "oxygen_bond_angstrom": 2.077, "share_of_its_oxygens_on_Si": 0.6, "share_of_its_oxygens_on_Hf": 0.4}}, "Si_O_Si_bridges": 37, "oxygens_on_one_Si": 22, "O_O_bonds": 0}, "structure_from_the_learned_potentials": {"cell_angstrom": [10.5, 10.5, 30.0], "elements": "Si O O O O Si O Si O O O O O O O O Si O O O O Si Si O Si Si Si Si O O O O O O O O O Si O O O Si Si O O O Si O Si Si Si Si O O Si O O O O O O O Si Si O O Si Si O Si O O O O O O O Hf O O O O O O Hf Hf Hf Hf Hf Hf Hf O O Hf Hf Hf Hf Hf Hf Hf Hf Hf Hf O O O O O Hf O O O Hf O O Hf O O O O O O O O O O O O O Hf O O Hf O O O O O Hf O O O O O O O O Po O Po Ce O O Ce O Ce O Po O Po O O O O Ce O O O", "tags": "000001100110010111111111100010001000000110111110011101001001010011111110221112121112121112222121111112212212211121221112221222122211222211122112111111111111111111111111", "positions_angstrom": [[9.438, 1.567, 7.572], [3.667, 6.087, 7.732], [10.252, 8.343, 5.952], [7.912, 2.169, 7.725], [0.241, 3.894, 8.853], [7.518, 8.937, 12.218], [8.531, 6.796, 17.09], [0.986, 3.529, 7.48], [6.335, 0.138, 7.487], [8.459, 1.902, 13.342], [2.316, 7.184, 16.919], [3.45, 8.221, 9.255], [4.907, 9.695, 5.595], [1.493, 2.172, 10.684], [9.073, 8.654, 8.451], [2.494, 3.649, 12.608], [1.536, 4.558, 13.552], [6.977, 5.372, 11.718], [2.214, 10.032, 15.889], [1.944, 1.026, 12.979], [8.84, 9.049, 13.166], [5.547, 5.593, 11.023], [5.02, 7.199, 13.425], [0.405, 6.8, 15.384], [10.431, 5.109, 9.868], [6.342, 1.71, 7.842], [2.511, 9.424, 8.665], [1.383, 8.343, 6.155], [5.55, 6.166, 14.524], [2.467, 2.821, 7.602], [5.47, 8.047, 7.535], [5.261, 2.635, 7.026], [6.294, 8.141, 12.967], [9.355, 0.16, 6.792], [1.267, 4.969, 6.806], [10.402, 2.577, 6.716], [9.43, 6.233, 9.192], [3.481, 10.419, 6.007], [10.253, 1.352, 8.966], [1.756, 10.225, 9.817], [5.438, 6.515, 9.664], [2.72, 5.62, 6.485], [2.5, 2.162, 11.966], [6.415, 2.504, 11.991], [5.87, 1.908, 9.415], [4.942, 4.145, 10.568], [2.713, 0.886, 16.644], [7.583, 8.795, 6.206], [6.082, 9.27, 6.671], [5.298, 2.581, 10.783], [5.415, 2.002, 15.687], [9.168, 7.753, 9.804], [2.229, 6.995, 5.721], [10.188, 0.293, 11.358], [9.071, 9.065, 6.863], [2.196, 9.582, 5.436], [3.216, 0.448, 18.175], [1.453, 8.596, 7.761], [3.56, 4.339, 5.819], [7.908, 8.215, 10.775], [3.37, 10.364, 7.647], [10.446, 8.066, 10.78], [4.518, 7.212, 8.544], [3.714, 2.834, 6.506], [6.946, 10.467, 12.114], [1.388, 5.797, 10.224], [8.784, 10.132, 16.965], [6.985, 1.33, 13.001], [8.97, 1.21, 17.161], [0.656, 0.895, 10.201], [3.981, 1.825, 11.368], [3.457, 1.497, 5.576], [0.293, 9.783, 22.537], [3.798, 2.009, 22.745], [9.137, 3.398, 20.823], [7.69, 1.066, 19.797], [5.489, 8.626, 20.922], [7.296, 0.537, 24.126], [5.61, 3.429, 20.837], [7.292, 9.783, 22.539], [0.355, 3.482, 18.747], [7.346, 7.503, 19.633], [1.97, 3.318, 20.847], [5.544, 6.944, 24.557], [5.8, 2.08, 19.192], [3.796, 0.536, 24.124], [9.088, 2.245, 18.905], [7.242, 9.668, 20.276], [0.493, 9.848, 20.48], [2.044, 8.374, 23.022], [9.045, 3.128, 23.041], [9.043, 4.502, 24.51], [2.046, 1.687, 24.561], [9.26, 7.466, 18.878], [5.545, 8.374, 23.021], [1.966, 2.004, 19.152], [3.845, 9.865, 20.323], [2.061, 8.183, 15.193], [5.464, 7.325, 19.022], [3.69, 4.55, 20.346], [2.057, 7.206, 19.131], [7.294, 5.794, 24.136], [3.794, 5.794, 24.135], [5.098, 5.989, 20.537], [9.044, 6.943, 24.556], [5.543, 9.748, 24.488], [0.056, 3.977, 13.744], [2.042, 4.502, 24.51], [5.546, 3.126, 23.042], [7.456, 9.659, 16.047], [5.315, 0.689, 20.506], [2.239, 0.574, 20.602], [0.294, 5.793, 24.134], [1.715, 2.098, 17.052], [3.792, 4.534, 22.556], [0.295, 0.537, 24.124], [5.93, 1.366, 17.138], [0.091, 0.988, 19.459], [9.216, 6.026, 20.404], [0.293, 4.535, 22.555], [5.544, 4.502, 24.51], [7.295, 4.536, 22.555], [0.515, 8.556, 18.927], [0.295, 2.012, 22.746], [9.047, 9.746, 24.489], [2.043, 6.943, 24.555], [3.696, 8.316, 18.956], [3.795, 7.257, 22.74], [0.294, 7.257, 22.738], [9.045, 8.373, 23.022], [2.091, 8.56, 20.906], [9.127, 8.909, 20.872], [2.046, 3.126, 23.041], [9.046, 1.686, 24.563], [7.294, 7.257, 22.738], [7.296, 2.012, 22.747], [7.39, 3.373, 18.699], [3.024, 5.336, 18.502], [0.299, 4.735, 20.396], [5.547, 1.686, 24.564], [2.046, 9.749, 24.49], [2.003, 5.883, 20.701], [5.63, 7.542, 16.926], [3.79, 9.782, 22.536], [8.565, 9.414, 18.415], [8.26, 5.406, 14.684], [1.469, 6.126, 13.018], [5.518, 9.579, 16.634], [9.913, 9.332, 16.079], [0.028, 0.102, 13.359], [7.222, 4.981, 20.326], [5.707, 3.556, 15.692], [0.369, 6.039, 18.55], [8.528, 4.183, 12.864], [3.885, 2.887, 19.07], [6.491, 5.455, 16.224], [6.1, 5.494, 18.317], [9.04, 7.473, 15.175], [4.521, 6.397, 12.069], [1.739, 7.393, 11.479], [9.712, 4.52, 11.176], [1.075, 8.814, 13.381], [6.086, 1.243, 14.383], [2.298, 4.701, 14.996], [1.537, 4.997, 16.885], [5.882, 9.532, 18.612], [3.75, 7.981, 14.099], [3.866, 1.517, 15.668]]}, "structure_after_r2SCAN": {"cell_angstrom": [10.5, 10.5, 30.0], "elements": "Si O O O O Si O Si O O O O O O O O Si O O O O Si Si O Si Si Si Si O O O O O O O O O Si O O O Si Si O O O Si O Si Si Si Si O O Si O O O O O O O Si Si O O Si Si O Si O O O O O O O Hf O O O O O O Hf Hf Hf Hf Hf Hf Hf O O Hf Hf Hf Hf Hf Hf Hf Hf Hf Hf O O O O O Hf O O O Hf O O Hf O O O O O O O O O O O O O Hf O O Hf O O O O O Hf O O O O O O O O Po O Po Ce O O Ce O Ce O Po O Po O O O O Ce O O O", "tags": "000001100110010111111111100010001000000110111110011101001001010011111110221112121112121112222121111112212212211121221112221222122211222211122112111111111111111111111111", "positions_angstrom": [[9.438, 1.567, 7.572], [3.667, 6.087, 7.732], [10.252, 8.343, 5.952], [7.912, 2.169, 7.725], [0.241, 3.894, 8.853], [7.569, 8.859, 12.152], [8.761, 6.676, 16.885], [0.986, 3.529, 7.48], [6.335, 0.138, 7.487], [8.586, 1.745, 13.171], [2.538, 7.072, 16.718], [3.45, 8.221, 9.255], [4.907, 9.695, 5.595], [1.538, 2.131, 10.623], [9.073, 8.654, 8.451], [2.548, 3.642, 12.438], [1.598, 4.523, 13.405], [7.039, 5.298, 11.605], [2.43, 9.967, 15.688], [1.95, 1.038, 12.952], [8.882, 9.02, 13.093], [5.602, 5.536, 10.934], [5.094, 7.104, 13.325], [0.583, 6.675, 15.242], [10.502, 5.155, 9.82], [6.342, 1.71, 7.842], [2.511, 9.424, 8.665], [1.383, 8.343, 6.155], [5.568, 5.991, 14.36], [2.467, 2.821, 7.602], [5.47, 8.047, 7.535], [5.261, 2.635, 7.026], [6.374, 8.079, 12.964], [9.355, 0.16, 6.792], [1.267, 4.969, 6.806], [10.402, 2.577, 6.716], [9.43, 6.233, 9.192], [3.481, 10.419, 6.007], [10.253, 1.352, 8.966], [1.761, 10.186, 9.835], [5.479, 6.466, 9.59], [2.72, 5.62, 6.485], [2.538, 2.121, 11.905], [6.488, 2.431, 11.935], [5.884, 1.86, 9.407], [4.969, 4.088, 10.536], [2.966, 0.806, 16.425], [7.583, 8.795, 6.206], [6.082, 9.27, 6.671], [5.326, 2.532, 10.768], [5.666, 1.868, 15.459], [9.2, 7.741, 9.783], [2.229, 6.995, 5.721], [10.205, 0.277, 11.334], [9.071, 9.065, 6.863], [2.196, 9.582, 5.436], [3.496, 0.343, 17.928], [1.453, 8.596, 7.761], [3.56, 4.339, 5.819], [7.918, 8.1, 10.742], [3.37, 10.364, 7.647], [10.473, 8.065, 10.759], [4.518, 7.212, 8.544], [3.714, 2.834, 6.506], [7.008, 10.371, 11.904], [1.456, 5.876, 10.058], [9.064, 10.032, 16.73], [7.109, 1.194, 12.83], [9.252, 1.111, 16.895], [0.663, 0.87, 10.18], [4.031, 1.753, 11.358], [3.457, 1.497, 5.576], [0.571, 9.627, 22.262], [4.076, 1.853, 22.47], [9.423, 3.251, 20.556], [7.956, 0.942, 19.527], [5.761, 8.489, 20.638], [7.574, 0.381, 23.85], [5.886, 3.303, 20.574], [7.57, 9.626, 22.263], [0.619, 3.369, 18.495], [7.602, 7.361, 19.36], [2.239, 3.186, 20.58], [5.822, 6.787, 24.281], [6.075, 1.963, 18.961], [4.074, 0.379, 23.849], [9.358, 2.133, 18.665], [7.514, 9.545, 20.02], [0.764, 9.723, 20.22], [2.322, 8.218, 22.746], [9.323, 2.971, 22.766], [9.321, 4.345, 24.235], [2.324, 1.531, 24.286], [9.533, 7.346, 18.664], [5.823, 8.217, 22.746], [2.232, 1.88, 18.93], [4.12, 9.738, 20.078], [2.166, 8.114, 15.073], [5.724, 7.206, 18.759], [3.963, 4.427, 20.091], [2.32, 7.094, 18.888], [7.572, 5.637, 23.86], [4.072, 5.638, 23.86], [5.366, 5.875, 20.281], [9.322, 6.786, 24.281], [5.821, 9.592, 24.213], [0.154, 3.89, 13.713], [2.32, 4.345, 24.235], [5.824, 2.969, 22.767], [7.732, 9.57, 15.817], [5.595, 0.556, 20.256], [2.508, 0.438, 20.346], [0.572, 5.637, 23.859], [1.974, 2.018, 16.833], [4.071, 4.377, 22.281], [0.573, 0.381, 23.849], [6.167, 1.253, 16.911], [0.354, 0.87, 19.218], [9.472, 5.9, 20.182], [0.572, 4.379, 22.279], [5.822, 4.346, 24.234], [7.573, 4.379, 22.28], [0.786, 8.442, 18.657], [0.573, 1.856, 22.47], [9.325, 9.59, 24.214], [2.321, 6.787, 24.279], [3.967, 8.197, 18.687], [4.073, 7.101, 22.464], [0.572, 7.1, 22.462], [9.323, 8.216, 22.746], [2.36, 8.426, 20.63], [9.404, 8.752, 20.587], [2.324, 2.97, 22.766], [9.324, 1.529, 24.288], [7.572, 7.1, 22.463], [7.575, 1.855, 22.471], [7.664, 3.268, 18.452], [3.268, 5.198, 18.246], [0.564, 4.612, 20.158], [5.826, 1.53, 24.288], [2.324, 9.592, 24.214], [2.283, 5.749, 20.451], [5.932, 7.459, 16.656], [4.068, 9.626, 22.261], [8.847, 9.298, 18.164], [8.388, 5.404, 14.455], [1.453, 6.068, 12.844], [5.807, 9.48, 16.394], [10.193, 9.246, 15.826], [0.079, 0.048, 13.308], [7.482, 4.877, 20.09], [6.085, 3.382, 15.308], [0.618, 5.919, 18.346], [8.601, 4.074, 12.748], [4.157, 2.77, 18.82], [6.669, 5.338, 16.01], [6.262, 5.329, 18.064], [9.247, 7.368, 14.995], [4.581, 6.375, 11.945], [1.775, 7.396, 11.399], [9.869, 4.597, 11.185], [1.136, 8.756, 13.265], [6.263, 0.975, 14.214], [2.48, 4.672, 14.781], [1.755, 4.84, 16.689], [6.156, 9.421, 18.35], [3.832, 7.911, 13.964], [4.099, 1.46, 15.452]]}, "run_times": ["melt and quench of 2 cells with the learned potential PET-MAD, 64 runs (168 atoms): 2,161 to 6,933 s each on 4 vCPUs (AMD EPYC, Intel Xeon).", "r²SCAN relaxation, 127 runs (168 atoms): 713 to 6,654 s each on 16 vCPUs (AMD EPYC, Intel Xeon).", "HSE06 single point, 4 runs (168 atoms): 959 to 1,657 s each on 16 vCPUs (AMD EPYC, Intel Xeon).", "r²SCAN relaxation, with no result as it passed its time limit: 21,604 s on 16 vCPUs (Intel Xeon)."]}